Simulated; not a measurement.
{"formula": "La2MnRh3Ge4", "space_group": "P-4m2", "property": "magnetic moments under pressure", "method": {"name": "r²SCAN, from cells of slightly less and more volume with the shape and atoms relaxed, at 0 K", "program": "dft", "known_error": "In our tests of r²SCAN on three strongly magnetic metals, the net moment's fall with pressure was within 12% of the measured one in two of them, but three times too small in YFe₂, and in 29 crystals whose d ln m/d ln V was 1 or more, another meta-GGA found no magnetic order in half, and typically differed by a factor of two in the rest."}, "notes": ["The remaining notes are on the crystal's structure and ground state.", "r²SCAN can give a metal moments that are too large, or that the real one lacks, and can choose the wrong order."], "caution": "The crystal's structure or ground state is in some doubt; see the notes after the results.", "structure": {"cell": {"a": 4.182, "c": 10.756}, "sites": [["La", "2g", 0, 0.5, 0.252], ["Mn", "1a", 0, 0, 0], ["Rh", "1b", 0.5, 0.5, 0], ["Rh", "1c", 0.5, 0.5, 0.5], ["Rh", "1d", 0, 0, 0.5], ["Ge", "2g", 0, 0.5, 0.621], ["Ge", "2g", 0, 0.5, 0.87]], "relaxed_in": "r²SCAN", "starting_structure": "a guess, made by putting other elements into another crystal's structure, and relaxing or resizing it with learned potentials"}, "values": {"log_moment_slope_with_log_volume": 0.56, "hydrostatic_bulk_modulus_GPa": 115}, "ground_state": {"method": "r²SCAN", "program": "dft", "energy_above_hull_meV_per_atom": 4, "magnetic_order": "antiferromagnetic"}, "notes_on_the_results": {"notes": ["With 2% less and more volume (steps of 0.02 in ln V), and the shape and atoms relaxed, in the same magnetic order, the pressure changes by +2.42 and −2.18 GPa, which is a bulk modulus of 115 GPa. Each 1% of volume changes a by 0.29% and c by 0.43%.", "The integral of the spin density's size, which is 0.45 μB per atom, changes by −1.16% when squeezed and by +1.07% when stretched, so d ln m/d ln V is 0.56.", "The remaining notes are on the crystal's structure and ground state.", "In its magnetic order, a distortion shifts atoms by up to 0.01 Å, which is averaged out in the structure that is given."]}, "run_times": {"this_property": ["r²SCAN relaxation in a fixed cell, 6 runs (20 atoms, 240 k-points, spin-polarised): from 1.7 min (2 steps) to 3.5 min (5 steps) on 16 vCPUs (AMD EPYC), summing to 16 min."]}}